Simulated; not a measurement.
{"subject": "Diffusion of one W adatom on Ir(111) with a quarter monolayer of I", "series": ["Adatoms on Ir(111) with a quarter monolayer of I, in which the adatom changes", "W adatoms on Ir(111), with a quarter monolayer of an adsorbate, in which the adsorbate changes"], "substrate": "The cell has Ir₆₄I₄ and one adatom, in 10.84 × 10.84 Å at 60°, and is 24.1 Å high. It was cut from the fcc crystal (a = 3.834 Å in r²SCAN+rVV10), with close-packed rows along x, and its lowest 32 atoms are held. The added element's arrangement is a chosen model, p(2×2) and begun in the fcc hollows, and wasn't compared with others, such as mixed, clustered or misfitted ones. The clean slab was relaxed in each semilocal method, also from one random shake, which found nothing lower by over 0.02 eV. The lowest site's slab was also relaxed without its adatom. That found nothing lower in r²SCAN+rVV10. It ended under that clean slab, by 0.05 eV in PBEsol (with atoms moved by up to 1.6 Å). So there adsorption energies count from that reconstructed layer, which this cell's size may select, and whose arrangement the site may or may not share. The clean surface's other values, the changes from it and the names of places are of the first structure. No other reconstruction was tried, whatever the real face does.", "method": {"r²SCAN+rVV10": "Plane-wave PAW in the DFT code, with a cutoff of 570 eV (the middle of a smooth one), 3 × 3 k-points centred on Γ, Gaussian smearing of 0.15 eV extrapolated to zero, and a dipole correction. Sites and saddles were run without spin, unless a test of each found a lower magnetic state. Each site and saddle is converged to 0.03 eV/Å on DFT's own forces, and each saddle's DFT curvature along its path is negative or nearly zero, unless a doubt says otherwise. Forces had an SCF tolerance of 1e-6 eV an atom, which is looser than the default. Each energy had the default, and the program's search for lower electronic states. In a magnetic slab that search keeps the order of the slab's moments.", "PBEsol": "Converged in the same way at its own lattice constant (-0.1%), with a cutoff of 420 eV. Its points began at r²SCAN+rVV10's, and it had no search of its own for other sites or paths.", "RPBE": "Converged in the same way at its own lattice constant (+1.4%), with a cutoff of 420 eV. r²SCAN+rVV10's points didn't give its barriers, so it had a search of its own, from those paths.", "search": "The learned potential PET-MAD-S v1.6.0, corrected to this case's 13 r²SCAN+rVV10 points, proposed the structures. From 10 unlike places it found 1 site and traced 3 paths between sites. Exchange with the surface's atoms isn't covered. Every energy here is DFT's, but which sites a saddle joins, and the stability of each point in other directions, rest on that corrected potential.", "left_out": "The energies have no zero-point or thermal part, and no spin–orbit coupling. The cell is neutral, and the surface has no defects but those named."}, "known_errors": ["No measurement on a strained, capped, alloyed or partly covered metal was compared. Against 87 measured barriers on flat faces, mostly of metals, r²SCAN+rVV10's median error is 26% (0.08 eV), more often too high than too low, which misses our mark of 20%. Between cases that share an adatom or a substrate and differ by over 0.1 eV, it has the right order in 169 of 186 pairs, with a mean error of 47% of the mean difference. The measurements have errors too, and those of different laboratories sometimes differ severalfold. On the 67 that all three have, the median errors are 25% in r²SCAN+rVV10, 26% in PBEsol and 19% in RPBE.", "Against 26 measured adsorption energies of metal atoms, nearly all on metals, r²SCAN+rVV10's median error is 26% (0.53 eV; always guessing the measured median gives 15%), and it binds too strongly in 21. That misses our mark of 10%.", "A harder search from other starts, begun on another potential, was made for 24 random cases of this sort. It changed none of 31 barriers by over 0.03 eV, and 2 more had a value in only one of the searches. Rearranged structures are only met by chance, and it met one over 0.1 eV below the usual search's lowest in 1 of those cases. In one its lowest site was 1.6 eV (20%) higher.", "In 15 random cases on flat metals, two more layers with a finer k-mesh and more vacuum changed barriers by a mean of 0.01 eV (2% of their mean size) and at most 0.03 eV, and adsorption energies by a mean of 0.04 eV (1% or less of their mean size) and at most 0.14 eV. In 1 case the larger cell gave no barrier. In one more the two cells' lowest sites were unlike structures, 2.8 eV apart.", "In 11 random cases on flat metals, a wider cell changed barriers by a mean of 0.01 eV (3% of their mean size) and at most 0.07 eV, and adsorption energies by a mean of 0.04 eV (1% of their mean size) and at most 0.11 eV. In one more the two cells' lowest sites were unlike structures, 1.1 eV apart."], "meanings": "An adsorption energy is from the clean slab and the free atom, and is negative where the atom binds. A barrier for hopping is the highest saddle on the lowest route that was found from the adatom's lowest site to a copy of it, less that site's energy. A structure counts as rearranged, and not as a site, if an atom of the slab has left its place, or if the adatom lies over 2 Å below where it would touch the slab from above (by covalent radii). The capping I isn't counted in that height, so a site may lie between the caps or under them. At a site the I may have moved to the next hollow, but not off the slab.", "doubts": ["Some of these results are doubtful; see the notes after them."], "energies_eV": {"adsorption energy": {"r²SCAN+rVV10": -7.201, "PBEsol": -7.764}, "adsorption energy in the rearranged structure": {"r²SCAN+rVV10": -7.391}}, "not_found": ["r²SCAN+rVV10 has no barrier for hopping in the easiest direction, as the paths that were tried lead down into a rearranged structure.", "RPBE has no barrier for hopping in the easiest direction, as the starts that were followed sank or reacted on the learned potential. That is no proof that DFT has no site on the surface."], "agreement_between_methods": ["The adsorption energy spans 0.563 eV among these 2 methods, or 8% of their mean size.", "They agree on the sign of each energy that more than one of them gives."], "sites_and_saddles_in_r²SCAN+rVV10": {"lowest site": {"nearest_neighbours_A": "2 Ir at 2.32, 1 I at 2.65, 1 I at 2.66", "height_over_the_clean_slab's_outermost_atom_A": -0.36, "most_displaced_atom_of_the_slab": "I, by 1.70 Å, with its neighbours 1 W at 2.65 Å", "adatom's_Bader_charge_e": 1.17, "adatom's_Hirshfeld_moment_muB": 0.0, "change_in_the_work_function_eV": 0.1, "atoms_around_the_adatom_A": "W 0.00 0.00 0.00; Ir 0.78 1.24 -1.79; Ir -0.66 -1.29 -1.81; I 2.01 -1.26 1.16; I -2.04 1.31 1.09; Ir -2.04 1.19 -1.78; Ir 2.09 -1.23 -1.80; Ir -3.38 -1.18 -1.89; Ir -0.65 3.52 -1.92; Ir 3.41 1.14 -1.89; Ir 0.72 -3.58 -1.91; Ir -0.66 0.37 -4.07"}, "rearranged structure": {"energy_over_the_lowest_site_eV": -0.189, "nearest_neighbours_A": "1 Ir at 2.36, 2 Ir at 2.37, 1 I at 2.65", "height_over_the_clean_slab's_outermost_atom_A": -0.46, "most_displaced_atom_of_the_slab": "I, by 2.76 Å, with its neighbours 1 W at 2.65 Å", "adatom's_Bader_charge_e": 1.16, "adatom's_Hirshfeld_moment_muB": 0.0, "cell's_moment_muB": 1.15, "change_in_the_work_function_eV": 0.42, "atoms_around_the_adatom_A": "W 0.00 0.00 0.00; Ir 0.00 -1.63 -1.71; Ir 1.44 0.85 -1.68; Ir -1.44 0.85 -1.68; I 0.00 -0.12 2.65; Ir 2.73 -1.55 -1.77; Ir -2.73 -1.55 -1.77; Ir 0.00 3.13 -1.79; Ir 0.00 -0.01 -3.97"}}, "clean_surface": {"work_function_eV": {"r²SCAN+rVV10": 4.22, "PBEsol": 4.06, "RPBE": 4.12}, "largest_Hirshfeld_moment_of_an_atom_muB": {"r²SCAN+rVV10": 0.29, "PBEsol": 0.0, "RPBE": 0.0}}, "free_atom": {"moment_muB": {"r²SCAN+rVV10": 6.0, "PBEsol": 6.0, "RPBE": 6.0}, "note": "Each is that method's lowest state, while the real atom has 4 unpaired electrons (by ASE's table)."}, "notes_on_the_results": {"doubts": ["The search met a structure in which the atom has gone beneath the surface, or displaced or reacted with its atoms, and which is 0.19 eV lower in r²SCAN+rVV10. So any barriers are those of a metastable adatom, and the barrier to that structure, which wasn't calculated, may be lower.", "The clean slab is magnetic in r²SCAN+rVV10 (up to 0.29 μB on an atom), but not in PBEsol and RPBE. That magnetism may be an error of the functional, which its values then carry."]}, "run_times": ["r²SCAN+rVV10 relaxation of a bulk metal in the DFT code (1 atoms): 12 s on 8 vCPUs (AMD EPYC).", "r²SCAN+rVV10 relaxation of a clean slab (68 atoms): 824 s on 16 vCPUs (AMD EPYC).", "search for sites and paths on the learned potential PET-MAD-S v1.6.0 (69 atoms): 229 s on 8 vCPUs (Intel Xeon).", "r²SCAN+rVV10 single points that steer the search in the DFT code, 3 runs (69 atoms): 11 to 36 s each on one H100.", "search for sites and paths on the learned potential PET-MAD-S v1.6.0, corrected to the DFT points so far, 5 runs (69 atoms): 69 to 9,866 s each on 8 vCPUs (AMD EPYC, Intel Xeon).", "search for sites and paths on the learned potential PET-MAD-S v1.6.0, corrected to the DFT points so far, 2 runs (69 atoms): 185 to 1,001 s each on 16 vCPUs (Intel Xeon).", "r²SCAN+rVV10 points that settle a minimum, and its search for lower states, in the DFT code, 2 runs (69 atoms): 65 to 70 s each on one H100.", "r²SCAN+rVV10 single point of a clean slab, with the search for lower states, in the DFT code (68 atoms): 1,442 s on 16 vCPUs (Intel Xeon).", "r²SCAN+rVV10 states of a free atom in the DFT code (1 atoms): 43 s on 8 vCPUs (AMD EPYC).", "PBEsol relaxation of a bulk metal in the DFT code (1 atoms): 8 s on 8 vCPUs (AMD EPYC).", "PBEsol relaxation of a clean slab, 2 runs (68 atoms): 41 to 474 s each on 16 vCPUs (Intel Xeon, Intel Xeon 6975P-C).", "PBEsol single point of a clean slab, with the search for lower states, in the DFT code (68 atoms): 352 s on 16 vCPUs (AMD EPYC).", "PBEsol states of a free atom in the DFT code (1 atoms): 13 s on 8 vCPUs (AMD EPYC).", "PBEsol points that settle a minimum, and its search for lower states, in the DFT code (69 atoms): 37 s on one H100.", "RPBE relaxation of a bulk metal in the DFT code (1 atoms): 9 s on 8 vCPUs (AMD EPYC).", "RPBE relaxation of a clean slab, 2 runs (68 atoms): 37 to 533 s each on 16 vCPUs (AMD EPYC, Intel Xeon).", "RPBE single point of a clean slab, with the search for lower states, in the DFT code (68 atoms): 428 s on 16 vCPUs (Intel Xeon 6975P-C).", "RPBE states of a free atom in the DFT code (1 atoms): 13 s on 8 vCPUs (AMD EPYC).", "RPBE points that settle a minimum, and its search for lower states, in the DFT code, 4 runs (69 atoms): 35 to 70 s each on one H100.", "RPBE single points that steer the search in the DFT code, 4 runs (69 atoms): 13 to 17 s each on one H100.", "r²SCAN+rVV10 relaxation of a clean slab (68 atoms): 18 s on one H100.", "r²SCAN+rVV10 single point of a clean slab, with the search for lower states, in the DFT code (68 atoms): 53 s on one H100.", "PBEsol relaxation of a clean slab (68 atoms): 14 s on one H100.", "PBEsol single point of a clean slab, with the search for lower states, in the DFT code (68 atoms): 19 s on one H100."]}